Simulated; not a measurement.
{"formula": "LiUSb2S6", "space_group": "P2_1/c", "property": "magnetic ground state among collinear orders", "method": {"name": "r²SCAN+rVV10", "program": "dft", "known_error": "On compounds of Ce, Yb and the actinides in our tests, it told rightly whether a magnet has a net moment or is an antiferromagnet in 29 of 41, and gave moments to 30 of 43 that have no magnetic order. Its competing phases and elements may have used any of our builds. Put on one zero, their energies agreed within 0.13 meV per atom in nine of ten, but about one magnetic run in fifty ended in another state."}, "notes": ["The moments are spins alone, and a site's is that within a sphere whose radius is about 0.4 of its atom's shortest bond.", "A label such as S1 counts that element's sites, in the structure's order.", "The values with spin–orbit coupling rest on a further run, with no atom moved and the spins started along c. All the others leave it out. A small change in an actinide's spin doesn't show that the coupling matters little.", "A partly filled 5f shell has several states in r²SCAN, and a calculation can end in one that is up to 0.1 eV per atom above the lowest, with another gap and another ranking of the magnetic orders.", "The moments on uranium are the spins alone, without the orbital moment, which opposes the spin and is usually as large or larger. The real moments on uranium, and their order, may be quite different, or they may vanish.", "r²SCAN puts the filled 5f levels of uranium too high and the empty ones too low, so the real gap may be much wider than r²SCAN's.", "With spin–orbit coupling a gap in r²SCAN+rVV10 is usually too narrow, so it needn't be nearer the real one than the gap without."], "caution": "Some of these results are doubtful; see the notes after them.", "values": {"magnetic_order": "antiferromagnetic", "kind_of_order_is_decided_in_this_method": false, "net_moment_μB_per_formula_unit": 0.0, "site_moments_μB": {"U": [1.21, -1.21], "S1": [0.05, -0.05], "S2": [0.03, -0.03], "S3": [0.05, -0.05]}, "with_spin_orbit": {"sizes_of_spin_moments_μB": {"U": 1.1}}, "without_it_on_the_same_k_points": {"sizes_of_spin_moments_μB": {"U": 1.21}}, "list_of_orders": [{"order": "the ground state's order (spins opposed in none of the U–U pairs at 6.76 Å, all at 6.93 Å and none at 7.35 Å)", "energy_meV_per_magnetic_atom": -0.4}, {"order": "spins opposed in none of the U–U pairs at 6.76 Å, half at 6.93 Å and all at 7.35 Å", "energy_meV_per_magnetic_atom": -0.2}, {"order": "spins opposed in none of the U–U pairs at 6.76 Å, half at 6.93 Å and none at 7.35 Å", "energy_meV_per_magnetic_atom": -0.2}, {"order": "spins opposed in all of the U–U pairs at 6.76 Å, all at 6.93 Å and none at 7.35 Å", "energy_meV_per_magnetic_atom": 0.0}, {"order": "parallel spins", "energy_meV_per_magnetic_atom": 0}]}, "structure": {"cell": {"a": 6.76, "b": 7.349, "c": 11.861, "beta": 125.28}, "sites": [["Li", "2a", 0, 0, 0], ["U", "2d", 0.5, 0, 0.5], ["Sb", "4e", 0.1977, 0.1226, 0.6845], ["S", "4e", 0.1261, 0.0508, 0.2483], ["S", "4e", 0.2054, 0.6825, 0.042], ["S", "4e", 0.394, 0.211, 0.085]], "relaxed_in": "r²SCAN+rVV10", "starting_structure": "a calculated one from the Alexandria database"}, "ground_state": {"method": "r²SCAN+rVV10", "program": "dft", "energy_above_hull_meV_per_atom": 65}, "notes_on_the_results": {"notes": ["By their coarse meshes of k-points, the list's energies can be several meV off.", "The lowest orders that were compared lie within 1 meV per magnetic atom of each other, so in this method the crystal would order only below about 10 K, if at all, unless other pairs of spins couple more strongly.", "The magnetic order is undecided, since the lowest states are too close to rank with confidence. One of them has a net moment of 1.0 μB per formula unit, and the values are for another. Spins are parallel out to 6.76 Å, and opposed in all of the U–U pairs at 6.93 Å and in all at 6.98 Å. The spins form alternating (001) layers, 4.8 Å apart. With its spins parallel, the net moment is 1.00 μB per formula unit, which counts the spin outside the spheres too.", "This is the lowest state found from nine collinear starts. The list's distances and energies, per U, are from rougher runs with fewer k-points, on the structure relaxed from parallel spins. With the full k-points, and relaxed only where that promised a gain, this state lies 0.4 meV per U below parallel spins. Relaxing this order promised next to no gain, so its structure is the one to which the parallel start relaxed. The gap depends on the order: in r²SCAN+rVV10 and on the same k-points, another state, with a net moment of 1.0 μB per formula unit, has a gap that is 0.13 eV narrower. The list leaves out further states, from 0.0 up."]}}